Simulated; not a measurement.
{"formula": "KAgMoCl6", "space_group": "P-31c", "property": "band gap", "method": {"name": "HSE06, without phonons or spin–orbit coupling", "program": "dft", "known_error": "In our one test on a magnet of a 4d or 5d metal HSE06's gap was about 2 eV wider than the measured one, and in 44 magnetic insulators of 3d metals it missed by 0.7 eV on average."}, "notes": ["The least direct gap is taken within one spin.", "An atomic sphere holds only a third to three quarters of a 4d or 5d ion's spin.", "The remaining notes are on the crystal's structure and ground state.", "r²SCAN+U+rVV10 can choose the wrong magnetic order, or give one to a crystal that really has none."], "caution": "The crystal's structure or ground state is in some doubt; see the notes after the results.", "values": {"band_gap_eV": 1.12, "gap_type": "indirect", "valence_top_at": "K", "conduction_bottom_at": "Γ", "least_direct_gap_eV": 1.31, "least_direct_gap_at": "Γ", "sizes_of_the_largest_moments_within_atomic_spheres_μB": {"Mo": 1.41}}, "structure": {"cell": {"a": 6.755, "c": 12.672}, "sites": [["K", "2b", 0, 0, 0], ["Ag", "2c", "1/3", "2/3", 0.25], ["Mo", "2d", "2/3", "1/3", 0.25], ["Cl", "12i", 0.0357, 0.3844, 0.64]], "relaxed_in": "r²SCAN+U+rVV10 (U = 2.7 eV on Mo)", "starting_structure": "a calculated one from the Alexandria database"}, "ground_state": {"method": "r²SCAN+U+rVV10", "program": "dft", "energy_above_hull_meV_per_atom": 62, "band_gap_eV": 0.21, "magnetic_order": "ferromagnetic", "kind_of_order_is_decided_in_this_method": false}, "notes_on_the_results": {"notes": ["Both edges belong to the majority spin.", "The remaining notes are on the crystal's structure and ground state.", "The magnetic order is undecided, since the lowest states are too close to rank with confidence.", "The gap depends on the order: in r²SCAN+U+rVV10 and on the same k-points, another state, with opposed spins and no net moment, has a gap that is 0.06 eV wider.", "The gap in r²SCAN+U+rVV10 may be too narrow, but a U on Mo or W can also open a gap in a crystal that is really a metal."]}, "run_times": {"this_property": ["HSE06 single point with band energies, 2 runs (18 atoms, 18 k-points, bands at 3 k-points, spin-polarised): 79 to 81 s each on 16 vCPUs (Intel Xeon)."]}}